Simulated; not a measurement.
{"formula": "EuAg5In", "space_group": "Pnma", "property": "Mössbauer parameters", "of": {"nucleus": "151Eu"}, "method": {"name": "r²SCAN", "program": "dft", "known_error": "In our tests its isomer shifts missed 26 measured ones by 1.3 mm/s on average, of a range of 14."}, "notes": ["The parameters are for atoms at rest. Velocities are for the γ ray of 21.54 keV. The coupling is eQVzz, for the ground level's tabulated quadrupole moment Q of +903 mb (Stone, IAEA, INDC(NDS)-0833, 2021).", "The isomer shift is against EuF₃, from the density at the nucleus by a straight line that is fitted to the measured shifts of 26 sites. It spreads the shifts of Eu(II) about half as widely again as they are measured. For Eu(III) it has held only in oxides and a fluoride. Beside Cl and Br, r²SCAN left that ion partly divalent, and its shift 4 mm/s too low. We haven't compared this nucleus's calculated couplings with measured ones.", "Spin–orbit coupling is left out, which can move the gradients at and beside Eu and In. In our tests it moved some heavy elements' by next to nothing, and Bi's in Bi₂Se₃ by over half.", "The gradients are those of the magnetic state, whose order, uneven filling of the orbitals or slight distortion can give a site a gradient or an asymmetry that the structure's symmetry forbids.", "In a metal, Eu that is really trivalent or of intermediate valence can come out too nearly divalent, with a shift that is several mm/s too low.", "The remaining notes are on the crystal's structure and ground state.", "r²SCAN puts Eu's filled 4f levels too high, which narrows the gap of a compound of divalent Eu or closes it, and its volume can be 5% too small.", "r²SCAN can choose the wrong magnetic order in a metal."], "caution": "Some of these results are doubtful; see the notes after them.", "structure": {"cell": {"a": 9.091, "b": 5.659, "c": 11.372}, "sites": [["Eu", "4c", 0.241, 0.25, 0.0593], ["Ag", "4c", 0.0966, 0.25, 0.5194], ["Ag", "4c", 0.1815, 0.25, 0.7596], ["Ag", "4c", 0.4304, 0.25, 0.5887], ["Ag", "8d", 0.0657, 0.0062, 0.307], ["In", "4c", 0.3537, 0.25, 0.3536]], "relaxed_in": "r²SCAN", "starting_structure": "a measured one from the Crystallography Open Database"}, "values": {"sites": {"Eu": {"isomer_shift_mm_per_s": -10.0, "quadrupole_coupling_mm_per_s": 1.86, "Vzz_1e21_V_per_m2": 1.48, "asymmetry": 0.11, "Vzz_axis": "along c (towards a neighbouring Ag)"}}}, "ground_state": {"method": "r²SCAN", "program": "dft", "energy_above_hull_meV_per_atom": 0, "magnetic_order": "antiferromagnetic", "kind_of_order_is_decided_in_this_method": false}, "notes_on_the_results": {"notes": ["At Eu, a coarser mesh of k-points changes the quadrupole coupling by 0.29 mm/s.", "No hyperfine field is given, since in our tests at Eu and Gd its contact part was 3 to 8 times the whole measured field.", "The remaining notes are on the crystal's structure and ground state.", "The magnetic order is undecided, since the lowest states are too close to rank with confidence."]}, "run_times": {"this_property": ["r²SCAN single point with electric field gradients, 2 runs (28 atoms, spin-polarised): 4.0 min (96 k-points) and 7.2 min (200 k-points) on 16 vCPUs (Intel Xeon)."]}}